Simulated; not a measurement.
{"formula": "ScMnNiSi2", "space_group": "I-4m2", "property": "magnetic moments under pressure", "method": {"name": "r²SCAN, from cells of slightly less and more volume with the shape and atoms relaxed, at 0 K", "program": "dft", "known_error": "In our tests of r²SCAN on three strongly magnetic metals, the net moment's fall with pressure was within 12% of the measured one in two of them, but three times too small in YFe₂, and in 29 crystals whose d ln m/d ln V was 1 or more, another meta-GGA found no magnetic order in half, and typically differed by a factor of two in the rest."}, "notes": ["The remaining notes are on the crystal's structure and ground state.", "r²SCAN can give a metal moments that are too large, or that the real one lacks, and can choose the wrong order."], "caution": "The crystal's structure or ground state is in some doubt; see the notes after the results.", "structure": {"cell": {"a": 3.793, "c": 10.13}, "sites": [["Sc", "2a", 0, 0, 0], ["Mn", "2c", 0, 0.5, 0.25], ["Ni", "2d", 0, 0.5, 0.75], ["Si", "4e", 0, 0, 0.3863]], "relaxed_in": "r²SCAN", "starting_structure": "a calculated one from the Open Quantum Materials Database"}, "values": {"log_moment_slope_with_log_volume": 1.21, "hydrostatic_bulk_modulus_GPa": 125}, "ground_state": {"method": "r²SCAN", "program": "dft", "energy_above_hull_meV_per_atom": 42, "magnetic_order": "antiferromagnetic"}, "notes_on_the_results": {"notes": ["With 2% less and more volume (steps of 0.02 in ln V), and the shape and atoms relaxed, in the same magnetic order, the pressure changes by +2.60 and −2.41 GPa, which is a bulk modulus of 125 GPa. Each 1% of volume changes a by 0.35% and c by 0.29%.", "The integral of the spin density's size, which is 0.79 μB per atom, changes by −2.56% when squeezed and by +2.26% when stretched, so d ln m/d ln V is 1.21.", "The remaining notes are on the crystal's structure and ground state.", "In its magnetic order, a distortion strains the crystal by up to 0.5%, which is averaged out in the structure that is given."]}, "run_times": {"this_property": ["r²SCAN relaxation in a fixed cell, 6 runs (20 atoms, 320 k-points, spin-polarised): from 97 s (2 steps) to 4.0 min (4 steps) on 16 vCPUs (Intel Xeon), summing to 14 min."]}}